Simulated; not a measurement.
{"property": "XPS core-level shifts at a defect", "host": "anatase TiO₂", "formula": "TiO2", "space_group": "I4_1/amd", "defect": "Mg on a site of Ti next to an interstitial H", "symbol": "Mg_Ti–H_i(-1)", "charge": -1, "series": ["Core-level shifts of Mg in anatase TiO₂", "Core-level shifts of the host's atoms around a guest on a site of Ti next to an interstitial H in anatase TiO₂"], "method": "Every value is calculated by DFT, and not measured, in the plane-wave PAW program VASP 6.6.1. The cell has 162 sites, on a lattice from r²SCAN in our DFT code, with one mean-value k-point, a cutoff of 410 eV and the PAW files H, Mg_GW, O and Ti_sv. The start is the lowest state of this charge in an earlier search of many sites, shapes and spins, in r²SCAN and HSE06. Its relaxation is in the meta-GGA r²SCAN, as a closed shell. That state's bonds, charges and core levels are used to choose at most three atoms, within 5.5 Å of the defect. On that structure, r²SCAN, the screened hybrid HSE06 and the GGA PBEsol give each one's binding energy as the difference of two total energies (ΔSCF), without and with a whole core hole. Its electron leaves the cell, the valence electrons relax, and the atoms and the other core electrons are held. The hole has no spin, and there is no spin–orbit coupling. Such an energy holds a constant of the PAW file, so only its shift is given, from a reference in the same supercell. Our own code aligns each cell with the perfect one by its far atoms' core levels, and takes out the potential of a charged defect's images, as Kumagai and Oba's point charges (Phys. Rev. B 89, 195205) in the crystal's calculated static permittivity. Bader charges are from critic2, with the smooth valence density summed in the whole density's basins, so they can differ from all-electron ones. The warm-ups start from neutral atoms' density, which in a charged cell draws a harmless warning from VASP's mixer (BRMIX).", "definitions": "A positive shift is to a higher binding energy. It's that between two peaks of one sample, with one Fermi level, in the limit of few defects. A defect that moves the Fermi level also moves all the peaks together, which isn't counted. A charged defect's own potential is counted, with no screening by free carriers or by a nearby defect of the other sign. The initial-state part is from the Kohn–Sham core level in the ground state, and the screening part is the rest, which is negative where the electrons screen the hole better than at the reference. The final state is the one that an SCF with a closed shell reached, and there are no satellites, widths or intensities. Few atoms lie beside a dilute defect, so a shift doesn't show that its peak could be seen. A small v is a vacancy.", "lab_check": "This method missed its lab check, whose mark was a mean miss of 25%. On 36 shifts of a host's atom with one or two known bonds changed, r²SCAN's mean miss was 0.63 eV, or 56% of the measured shifts' mean size (59% in HSE06 and 52% in PBEsol). Of the 34 that were measured at 0.3 eV or more, it gave 33 the right sign and 1 almost no shift, but it gave the smaller shift of Si–H in silicon the wrong sign. All are lines of O, C, Si, Ge or As, so no metal's line was checked, and none was measured at a lone defect in a bulk crystal. They are of the same bond at a surface, at an interface or in a film, where its strain, screening and charge differ. Our shift was too large in 13 of the 14 where our defect was charged (mostly O–H), and too small in 15 of the 22 where it was neutral. On 6 shifts between two forms of a guest, mostly in heavily doped or implanted samples, r²SCAN's mean miss was 2.55 eV (89%), with every sign right. Most of that miss is from two shifts in SiO₂ between forms of opposite charge, which it made about 2.5 times too large.", "known_error": "In our tests in r²SCAN, a cell about twice as large moved 35 shifts at 16 charged defects by a mean 0.02 eV (1.5% of their mean size) and at most 0.08, and 12 shifts at 6 neutral ones by a mean 0.04 eV (6%) and at most 0.15, at a deep defect in silicon. A cutoff of 600 eV with harder PAW files for the light elements moved 20 shifts by a mean 0.01 eV (0.7%). Like atoms' core levels in the perfect cells differ by up to 0.04 eV, and mostly by under 0.01, so a shift of under 0.1 eV means little. Searching 61 defects again, with three times the random moves, found a lower state at 7 of their 183 stable charges (4%).", "notes": ["H has no core level.", "In our test on one pair of gas molecules, the frozen core of this PAW file for Mg made the Mg 2p shift 13% larger than all-electron ΔSCF's in PySCF."], "lines": [{"line": "Mg 2p", "atom": "Mg1", "which": "the defect's own Mg", "neighbours_in_r²SCAN": "6 O at 1.99 to 2.13 Å", "Bader_charge_in_r²SCAN_e": 1.69, "against": "the line of Mg_Ti(-2) in the same crystal", "shift_eV": {"r²SCAN": 0.23, "HSE06": 0.25, "PBEsol": 0.2}, "agreement_between_methods": "The three methods agree on the sign. They span 0.05 eV, or 22% of their mean size.", "parts_in_r²SCAN_eV": {"initial_state": 0.18, "screening": 0.05}, "alignment_and_images_included_in_r²SCAN_eV": 0.08, "reference_sites_in_r²SCAN": [{"neighbours": "6 O at 2.00 to 2.10 Å", "Bader_charge_e": 1.68}]}, {"line": "O 1s", "atom": "O3", "which": "an O that is bonded to H, and is on or near a site of its own, 1.0 Å from the nearest part of the defect", "neighbours_in_r²SCAN": "1 H at 0.98 Å, 2 Ti at 2.07 to 2.08 Å and 1 Mg at 2.13 Å", "Bader_charge_in_r²SCAN_e": -1.34, "against": "the line of O in the perfect crystal", "shift_eV": {"r²SCAN": 1.47, "HSE06": 1.46, "PBEsol": 1.33}, "agreement_between_methods": "The three methods agree on the sign. They span 0.14 eV, or 10% of their mean size.", "parts_in_r²SCAN_eV": {"initial_state": 0.32, "screening": 1.15}, "alignment_and_images_included_in_r²SCAN_eV": -0.09, "reference_sites_in_r²SCAN": [{"neighbours": "3 Ti at 1.93 to 1.99 Å", "Bader_charge_e": -1.16}]}, {"line": "O 1s", "atom": "O8", "which": "of the O at and around the defect, the one with the largest initial-state shift, which is on or near a site of its own, 2.1 Å from the nearest part of the defect", "neighbours_in_r²SCAN": "2 Ti at 1.86 Å and 1 Mg at 2.10 Å", "Bader_charge_in_r²SCAN_e": -1.18, "against": "the line of O in the perfect crystal", "shift_eV": {"r²SCAN": -0.38, "HSE06": -0.45, "PBEsol": -0.34}, "agreement_between_methods": "The three methods agree on the sign. They span 0.11 eV, or 28% of their mean size.", "parts_in_r²SCAN_eV": {"initial_state": -0.47, "screening": 0.09}, "alignment_and_images_included_in_r²SCAN_eV": -0.09, "reference_sites_in_r²SCAN": [{"neighbours": "3 Ti at 1.93 to 1.99 Å", "Bader_charge_e": -1.16}]}], "structure_in_r²SCAN": {"shape": "One Mg lies on a 6-fold site of Ti, with 6 O at 1.99 to 2.13 Å and 1 H at 2.55 Å. One H lies between the sites, with 1 O at 0.98 Å. Those two atoms are 2.55 Å apart.", "largest_force_eV_per_Å": 0.03, "triplet_above_the_closed_shell_at_this_structure_and_k_point_eV": 2.89, "nearest_and_most_shifted_atoms": {"columns": "atom, x, y and z (Å from the defect's middle), Bader charge (e), and initial-state shift (eV; Mg 2p, O 1s and Ti 2p) from its own site in the perfect crystal, or for one of the defect's own atoms from its reference", "rows": ["Mg1 0.001 -0.618 -1.116 +1.69 +0.18", "H2 -0.001 0.618 1.116 +0.66 –", "O3 0.001 -0.350 0.994 -1.34 +0.32", "O4 0.003 -2.556 -1.560 -1.18 -0.44", "O5 0.002 1.324 -1.558 -1.18 -0.43", "O6 -1.968 -0.653 -0.648 -1.17 -0.36", "O7 1.969 -0.657 -0.644 -1.17 -0.36", "O8 0.002 -0.617 -3.214 -1.18 -0.47", "O9 -1.932 1.270 1.679 -1.19 -0.10", "O10 1.936 1.270 1.684 -1.19 -0.08", "Ti11 -2.037 -0.644 1.256 +2.31 -0.27", "Ti12 2.036 -0.646 1.256 +2.31 -0.25", "O13 0.001 3.073 0.868 -1.19 -0.05", "Ti14 -0.004 1.225 -3.479 +2.32 -0.28", "Ti15 0.001 -2.460 -3.481 +2.32 -0.27", "O16 0.006 1.250 4.054 -1.18 -0.03", "Ti17 0.003 -4.356 -1.155 +2.31 -0.28"]}, "references": {"Mg_Ti(-2)": "One Mg lies on a 6-fold site of Ti, with 6 O at 2.00 to 2.10 Å."}, "primitive_cell_Å": ["-3.7775 0.0000 0.0000", "0.0000 -3.7775 0.0000", "1.8888 1.8888 4.7904"], "supercell_matrix": [[2, -1, 2], [1, -2, -2], [4, 1, 1]], "nearest_image_Å": 12.8}, "run_times": ["r²SCAN relaxation in VASP, with core levels and a triplet's single point, 2 runs (162 to 163 atoms): 1,777 to 1,789 s each on 16 vCPUs (AMD EPYC).", "r²SCAN relaxation of the perfect cell in VASP, with core levels and Bader charges (162 atoms): 393 s on 16 vCPUs (AMD EPYC).", "r²SCAN single point in VASP, and its Bader charges in critic2, 3 runs (162 to 163 atoms): 346 to 502 s each on 16 vCPUs (AMD EPYC).", "r²SCAN single points without a core hole and with each, in VASP, from a semilocal warm-up, 3 runs (162 to 163 atoms): 614 to 1,173 s each on 16 vCPUs (AMD EPYC, Intel Xeon).", "HSE06 single point without a core hole, in VASP, from a semilocal warm-up, 3 runs (162 to 163 atoms): 1,443 to 2,439 s each on 16 vCPUs (AMD EPYC, Intel Xeon).", "HSE06 single point with a core hole, in VASP, from a semilocal warm-up, 5 runs (162 to 163 atoms): 1,610 to 3,097 s each on 16 vCPUs (AMD EPYC, Intel Xeon).", "PBEsol single points without a core hole and with each, in VASP, from a semilocal warm-up, 3 runs (162 to 163 atoms): 324 to 716 s each on 16 vCPUs (AMD EPYC).", "PBEsol single point without a core hole, in VASP, from a semilocal warm-up (162 atoms): 159 s on 16 vCPUs (AMD EPYC)."]}